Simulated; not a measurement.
{"formula": "Y2VO5", "space_group": "P2_12_12_1", "property": "effective masses", "method": {"name": "r²SCAN+U without spin–orbit coupling or phonons, as the bare bands' conductivity masses, averaged over each edge's carriers at 300 K", "program": "The DFT code and BoltzTraP2 26.3.1"}, "notes": ["A carrier's mass is the harmonic mean over directions.", "The distance to the next band is the least at one k-point, among the states within 0.1 eV of the edge.", "A density-of-states mass is that of one band with both spins which would hold as many carriers.", "The moments are held in their order, which a real crystal may have lost at 300 K. Another order, even of nearly the same energy, can halve or double a heavy mass.", "Values are capped at 50 mₑ. A heavier mass is only rough, and the interpolation's noise can make it far too light.", "These masses can depend strongly on the U, and with the same U two codes differed by a quarter in one of our tests. Real carriers in such a crystal may hop as small polarons, which are left out.", "Coordinates of k are in the reciprocal axes of the conventional cell.", "The remaining notes are on the crystal's structure and ground state.", "r²SCAN+U can choose the wrong magnetic order, or give one to a crystal that really has none.", "A U can give moments to a compound with one d electron that really has none, as it does the metal SrVO₃, and VO₂, whose ions really pair.", "With a U, an order of the d orbitals can distort a crystal far more than it really does."], "caution": "Some of these results are doubtful; see the notes after them.", "values": {"electron_mass_mₑ": 6.0, "electron_masses_by_direction_mₑ": {"along a": 2.2, "along c": "over 50", "along b": "over 50"}, "electron_density_of_states_mass_mₑ": 6.4, "effective_density_of_conduction_states_at_300_K_per_cm3": 4e+20, "conduction_bottom_at": "near k = (0, 0.25, 0)", "distance_to_the_next_conduction_band_of_its_spin_eV": 0.0, "distance_to_the_conduction_bottom_of_the_other_spin_eV": 0.73, "hole_mass_mₑ": 8.0, "hole_masses_by_direction_mₑ": {"along b": 4.6, "along a": 6.6, "along c": "over 50"}, "hole_density_of_states_mass_mₑ": 7.5, "effective_density_of_valence_states_at_300_K_per_cm3": 5.2e+20, "valence_top_at": "zone-boundary point k = (0.5, 0.5, 0)", "distance_to_the_next_valence_band_of_its_spin_eV": 0.0, "distance_to_the_valence_top_of_the_other_spin_eV": 1.6}, "structure": {"cell": {"a": 3.552, "b": 7.454, "c": 15.397}, "sites": [["Y", "4a", 0.0008, 0.1096, 0.2592], ["Y", "4a", 0.0013, 0.122, 0.9217], ["V", "4a", 0.0267, 0.1243, 0.5787], ["O", "4a", 0.0004, 0.8479, 0.8499], ["O", "4a", 0.001, 0.3439, 0.1721], ["O", "4a", 0.0015, 0.4002, 0.9887], ["O", "4a", 0.0017, 0.493, 0.8241], ["O", "4a", 0.0031, 0.8397, 0.0443]], "relaxed_in": "r²SCAN+U (U = 1 eV on V)", "starting_structure": "a calculated one from the Alexandria database"}, "ground_state": {"method": "r²SCAN+U", "program": "dft", "energy_above_hull_meV_per_atom": 52, "magnetic_order": "ferromagnetic", "kind_of_order_is_decided_in_this_method": false}, "notes_on_the_results": {"notes": ["Electrons, whose edge lies at a point near k = (0, 0.25, 0): 2.16 mₑ along a, 55 along c and 59 along b, with a harmonic mean of 6.02. Their density-of-states mass, that of one band with both spins which would hold as many carriers as all their valleys do, is 6.37 mₑ. At the edge's own wavevector, the next band of its spin lies 0.02 eV higher. Among the states within 0.1 eV of the edge, that vertical distance falls to zero. The other spin's edge lies about 0.73 eV higher.", "Holes, whose edge lies at the zone-boundary point k = (0.5, 0.5, 0): 4.62 mₑ along b, 6.56 along a and 180 along c, with a harmonic mean of 8.00. Their density-of-states mass, that of one band with both spins which would hold as many carriers as all their valleys do, is 7.50 mₑ. Two bands of one spin meet at the edge. The other spin's edge lies about 1.60 eV lower.", "The gap of these bands, 1.15 eV, is well under HSE06's, 2.72, but HSE06 can overstate the gaps of such compounds, so either may be the nearer.", "The remaining notes are on the crystal's structure and ground state.", "The crystal's relaxation began in space group Pnma with 32 atoms in the primitive cell, and didn't keep that symmetry.", "The magnetic order is undecided, since the lowest states are too close to rank with confidence.", "The gap depends on the order: in r²SCAN+U and on the same k-points, another state, with opposed spins and no net moment, has a gap that is 0.06 eV wider."], "on_the_method": {"known_error": "We have no test on magnets or on bands as narrow as its electrons' and holes', whose masses depend strongly on the functional and the U, and whose real carriers often hop as small polarons."}}, "run_times": {"this_property": ["r²SCAN+U single point with band energies, 6 runs (32 atoms, 96 k-points, spin-polarised): from 46 s (bands at 2 k-points) to 4.5 min (bands at 320 k-points) on 16 vCPUs (AMD EPYC), summing to 16 min.", "BoltzTraP2, band interpolation and Boltzmann transport (32 atoms, 12 bands, 416 irreducible k-points): 4 s on 4 vCPUs (Intel Xeon).", "Together these used 4.4 vCPU-hours."]}}